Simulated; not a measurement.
{"formula": "C9H16B9NO", "space_group": "P-1", "property": "orbital make-up of the electronic states", "method": {"name": "r²SCAN+rVV10, with Löwdin's projections of the states", "program": "our DFT code", "known_error": "In our tests on 61 crystals, our DFT code and VASP agreed within 0.05 eV on a centre and 1 point on a share nine times in ten, but another choice of orbitals often changes a share by 10 to 60% of itself, and typically moves a centre by 0.1 eV, or by 0.3 for an early metal's d and 0.7 for a metal's p."}, "notes": ["Our DFT code projects the states on free atoms' orbitals, made orthogonal by Löwdin's method, and our own script averages over energy, so counts and shares are approximate.", "A shell's centre is the mean energy of the middle 80% of its filled states, over all its element's atoms, and its marks are the means around their 10% and 90% points. Its count includes its share of the bonds, so a formally empty shell has one too.", "Energies are from the valence-band top, and states are counted down to −12 eV. A shell may have gaps between its marks, so its centre is a mean and needn't be a level. Weight in a distant band can pull a mark far out, and the centre too.", "The shares of the highest filled and the lowest empty state are means over any states that are degenerate with them. Those within 0.3 eV can differ, since a flatter band nearby can outweigh that state.", "The rest of the states lies in shells that aren't named, such as most elements' outer s, or in no orbital, as between the atoms.", "The remaining notes are on the crystal's structure and ground state.", "In a crystal of molecules, the gap in r²SCAN+rVV10 was typically 35 to 45% narrower than by G₀W₀ in our tests."], "caution": "Some of these results are doubtful; see the notes after them.", "structure": {"cell": {"a": 6.534, "b": 10.076, "c": 10.051, "alpha": 91.6, "beta": 92.28, "gamma": 106.9}, "sites": [["C", "2i", 0.0501, 0.3064, 0.3946], ["C", "2i", 0.1977, 0.4445, 0.3441], ["C", "2i", 0.3105, 0.2308, 0.9593], ["C", "2i", 0.32, 0.9022, 0.2426], ["C", "2i", 0.353, 0.2203, 0.7143], ["C", "2i", 0.3757, 0.8727, 0.371], ["C", "2i", 0.4098, 0.1912, 0.8436], ["C", "2i", 0.4285, 0.8721, 0.1357], ["C", "2i", 0.4594, 0.1874, 0.6074], ["H", "2i", 0.0274, 0.3082, 0.5009], ["H", "2i", 0.0149, 0.0578, 0.3671], ["H", "2i", 0.1387, 0.6043, 0.1654], ["H", "2i", 0.1183, 0.9053, 0.9246], ["H", "2i", 0.1616, 0.5165, 0.6223], ["H", "2i", 0.1929, 0.3762, 0.8771], ["H", "2i", 0.1925, 0.9494, 0.226], ["H", "2i", 0.2643, 0.6382, 0.9194], ["H", "2i", 0.2235, 0.2659, 0.6967], ["H", "2i", 0.2645, 0.527, 0.4187], ["H", "2i", 0.3639, 0.292, 0.2749], ["H", "2i", 0.2932, 0.8986, 0.455], ["H", "2i", 0.3446, 0.8209, 0.6711], ["H", "2i", 0.3854, 0.8938, 0.0355], ["H", "2i", 0.4122, 0.2071, 0.5069], ["H", "2i", 0.5021, 0.4893, 0.1948], ["B", "2i", 0.0473, 0.1661, 0.3145], ["B", "2i", 0.0511, 0.8115, 0.8447], ["B", "2i", 0.071, 0.583, 0.6829], ["B", "2i", 0.1055, 0.4868, 0.1937], ["B", "2i", 0.1251, 0.6537, 0.8477], ["B", "2i", 0.1283, 0.347, 0.0957], ["B", "2i", 0.1731, 0.7643, 0.7099], ["B", "2i", 0.2312, 0.2307, 0.1828], ["B", "2i", 0.3311, 0.4184, 0.2221], ["O", "2i", 0.3307, 0.1739, 0.0728], ["N", "2i", 0.205, 0.324, 0.96]], "relaxed_in": "r²SCAN+rVV10", "starting_structure": "a measured one from the Crystallography Open Database"}, "values": {"filled_shells": {"C 2p": {"electrons_per_atom": 2.8, "centre_eV": -4.68, "lower_mark_eV": -9.2, "upper_mark_eV": -1.0}, "H 1s": {"electrons_per_atom": 0.8, "centre_eV": -4.58, "lower_mark_eV": -8.8, "upper_mark_eV": -1.9}, "B 2p": {"electrons_per_atom": 2.1, "centre_eV": -3.57, "lower_mark_eV": -8.2, "upper_mark_eV": -0.8}, "O 2p": {"electrons_per_atom": 4.5, "centre_eV": -5.12, "lower_mark_eV": -9.5, "upper_mark_eV": -1.9}, "N 2p": {"electrons_per_atom": 3.9, "centre_eV": -6.11, "lower_mark_eV": -10.1, "upper_mark_eV": -1.5}}, "shares_within_0.3_eV_of_the_valence_band_top_percent": {"B 2p": 69, "C 2p": 21, "H 1s": 4, "O 2p": 1, "N 2p": 1, "the rest": 4}, "shares_within_0.3_eV_of_the_conduction_band_bottom_percent": {"C 2p": 73, "N 2p": 13, "O 2p": 7, "B 2p": 2, "H 1s": 1, "the rest": 4}, "shares_of_the_highest_filled_state_percent": {"B 2p": 67, "C 2p": 22, "H 1s": 4, "N 2p": 1, "O 2p": 1, "the rest": 4}, "shares_of_the_lowest_empty_state_percent": {"C 2p": 74, "N 2p": 12, "O 2p": 7, "B 2p": 2, "H 1s": 1, "the rest": 4}}, "ground_state": {"method": "r²SCAN+rVV10", "program": "our DFT code", "energy_above_hull_meV_per_atom": 229, "magnetic_order": "none"}, "notes_on_the_results": {"notes": ["What a shell has below the lowest energy that is counted, as in the 2s bands of N, O and F, is left out, so its count can be short. That limit may run through a band here, so the marks and centres of N 2p may depend on it.", "The remaining notes are on the crystal's structure and ground state.", "Its volume ends 7% smaller than in the measured structure from which it began. The calculation leaves out thermal and zero-point expansion."]}, "run_times": {"this_property": ["Our DFT code, r²SCAN+rVV10 single point with density of states (72 atoms, 36 k-points, 324-point k-mesh for the density of states): 6.8 min on 16 vCPUs (Intel Xeon)."]}}